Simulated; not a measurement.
{"formula": "Cs2CrU2S6", "space_group": "C2/m", "property": "band gap", "method": {"name": "HSE06, without phonons or spin–orbit coupling", "program": "dft", "known_error": "We have no test on such magnets, and in our tests on four magnetic dioxides of actinides HSE06 missed the measured gap by 0.3 eV on average."}, "notes": ["The least direct gap is taken within one spin.", "HSE06's band edges were sought on its k-mesh, at points where the ground state's bands lie at or near their edges, and where its own levels pointed to a narrower gap. So a place that symmetry doesn't fix is usually taken from those bands, and is only rough.", "HSE06 can open a false gap in a magnetic chalcogenide, pnictide or intermetallic compound of V, Cr, Fe, Co or Ni that is really a metal, or make a real gap far too wide: in one of our tests three times the measured one.", "HSE06 with spin–orbit coupling isn't set up here for magnets.", "Spin–orbit coupling, which is left out, splits a partly filled f shell, and may change this gap markedly.", "Coordinates of k are in the reciprocal axes of the conventional cell.", "The remaining notes are on the crystal's structure and ground state.", "A partly filled 5f shell has several states in r²SCAN, and a calculation can end in one that is up to 0.1 eV per atom above the lowest, with another gap and another ranking of the magnetic orders.", "The ground state's moments on uranium are the spins alone, without the orbital moments that spin–orbit coupling brings. The real moments on uranium, and their order, may be quite different, or they may vanish.", "r²SCAN puts the filled 5f levels of uranium too high and the empty ones too low, which can close a gap, and then makes its magnetic order unreliable.", "Without a U, r²SCAN+rVV10 can turn an insulating sulfide or selenide with moments into a metal, as r²SCAN did GaV₄S₈ in our tests, though most such metals had no gap in HSE06 either.", "r²SCAN+rVV10 can give a metal moments that are too large, or that the real one lacks, and can choose the wrong order."], "caution": "The crystal's structure or ground state is in some doubt; see the notes after the results.", "values": {"band_gap_eV": 1.48, "gap_type": "indirect, but nearly direct", "valence_top_at": "Γ", "conduction_bottom_at": "near k = (0.25, 0.25, −0.58)", "least_direct_gap_eV": 1.49, "least_direct_gap_at": "Γ", "band_gap_with_spin_orbit_eV": null}, "structure": {"cell": {"a": 6.772, "b": 11.769, "c": 8.482, "beta": 105.52}, "sites": [["Cs", "4g", 0, 0.1632, 0], ["Cr", "2c", 0, 0, 0.5], ["U", "4h", 0, 0.3324, 0.5], ["S", "4i", 0.2526, 0, 0.3352], ["S", "8j", 0.2265, 0.1645, 0.6797]], "relaxed_in": "r²SCAN+rVV10", "starting_structure": "a calculated one from the Alexandria database"}, "ground_state": {"method": "r²SCAN+rVV10", "program": "dft", "energy_above_hull_meV_per_atom": 56, "band_gap_eV": 0.0, "band_gap_with_spin_orbit_eV": 0.0, "magnetic_order": "ferromagnetic", "kind_of_order_is_decided_in_this_method": false}, "notes_on_the_results": {"notes": ["Both edges belong to the majority spin.", "The structure was relaxed as a metal's, since r²SCAN+rVV10 leaves it no gap.", "The remaining notes are on the crystal's structure and ground state.", "The magnetic order is undecided, since the lowest states are too close to rank with confidence.", "The magnetic order is in doubt, since the runs that ranked the orders may have filled the orbitals differently.", "Spin–orbit coupling takes the ground state's density of states at the Fermi level from 0.27 to 0.19 per eV per atom."]}, "run_times": {"this_property": ["HSE06 single point with band energies, with its SCF unconverged, 2 runs (11 atoms, 48 k-points, bands at 7 k-points, spin-polarised): 57 s to 3.1 min each on 16 vCPUs.", "PBEsol+U single point, 2 runs (11 atoms, 12 k-points, spin-polarised): 43 s to 4.0 min each on 4 vCPUs (Intel Xeon).", "PBEsol+U search for the lowest filling of the orbitals (11 atoms, 12 k-points, spin-polarised, light settings): 10 min on 4 vCPUs (Intel Xeon).", "HSE06 single point with band energies (11 atoms, 48 k-points, bands at 7 k-points, spin-polarised): 40 min on 32 vCPUs (Intel Xeon).", "Together these used 24 vCPU-hours."]}}